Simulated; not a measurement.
{"formula": "Zr4Au2In5", "space_group": "P2/m", "property": "Mössbauer parameters", "of": {"nucleus": "197Au"}, "method": {"name": "r²SCAN", "program": "dft", "known_error": "Those of linear gold(I) were 11 to 38% too small, and those of square-planar gold(III) up to 1.9 mm/s off, most of all where the measured one is near zero."}, "notes": ["Spin–orbit coupling is left out, which can move the gradients at and beside Au and In. In our tests it moved some heavy elements' by next to nothing, and Bi's in Bi₂Se₃ by over half.", "The line was fitted to shifts from −1.47 to +2.45 mm/s, so one outside that range may be further off."], "structure": {"cell": {"a": 7.581, "b": 3.156, "c": 9.846, "beta": 94.39}, "sites": [["Zr", "2m", 0.2339, 0, 0.5551], ["Zr", "2m", 0.3327, 0, 0.1176], ["Au", "2n", 0.438, 0.5, 0.3629], ["In", "1b", 0, 0.5, 0], ["In", "2n", 0.0594, 0.5, 0.3058], ["In", "2n", 0.3138, 0.5, 0.8396]], "relaxed_in": "r²SCAN", "starting_structure": "a calculated one from the Alexandria database"}, "values": {"sites": {"Au": {"isomer_shift_mm_per_s": null, "quadrupole_splitting_mm_per_s": 1.87, "Vzz_1e21_V_per_m2": 16.5, "asymmetry": 0.65, "Vzz_axis": "along b"}}}, "ground_state": {"method": "r²SCAN", "program": "dft", "energy_above_hull_meV_per_atom": 55, "magnetic_order": "none"}, "notes_on_the_results": {"notes": ["The parameters are for atoms at rest. Velocities are for the γ ray of 77.3 keV. The splitting has the sign of eQVzz, for the ground level's tabulated quadrupole moment Q of +547 mb (Stone, IAEA, INDC(NDS)-0833, 2021).", "At Au the isomer shift comes out as +4.49 mm/s.", "By Löwdin's projections in the DFT code, Au's d orbitals hold 9.55 electrons, and dxy + dx²−y² − (dxz + dyz)/2 − dz² is −0.06, with z along the axis of Vzz. These counts move charge from anions to cations, so they compare only between sites with like neighbours, and to about 0.03 electron. A positive imbalance makes Vzz more positive, but uneven p orbitals, which aren't counted, often outweigh it.", "The isomer shift is against a source in Pt, from the density at the nucleus by a straight line that is fitted to the measured shifts of 12 sites. It misses those by nearly a fifth of their range, so the shift isn't given as a value."]}, "run_times": {"this_property": ["r²SCAN single point with electric field gradients (11 atoms, 792 k-points): 79 s on 4 vCPUs (Intel Xeon).", "r²SCAN single point with electric field gradients on a coarser k-mesh as a check (11 atoms, 400 k-points): 66 s on 4 vCPUs (Intel Xeon).", "r²SCAN single point (11 atoms, 400 k-points): 20 s on 16 vCPUs (AMD EPYC).", "Together these used 15 vCPU-minutes."]}}